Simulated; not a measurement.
{"formula": "Sr2AlNbO6", "space_group": "Fm-3m", "property": "point defect", "of": {"defect": "Li on Sr's site"}, "method": {"name": "HSE06 supercell at one k-point, with the atoms held where r²SCAN left them after a search in PBEsol, and corrected for its size", "program": "VASP 6.6.1, with our DFT code for the band gap and the permittivities, and pydefect 0.10.1 for the correction", "known_error": "Only two deep acceptors' levels were checked, which were 0.06 and 0.13 eV deeper than measured; it binds localised holes less deeply than our study in r²SCAN, by up to 2 eV in the widest gaps."}, "notes": ["Charges from +1 to −1 were calculated, in a supercell of 60 atoms whose images lie 9.5 Å apart. There, at one mean-value k-point, away from Γ, VASP relaxed ten defect structures with PBEsol, and then, with r²SCAN, the best at each charge that the defect held. A relaxation stops, often at its first step in the second functional, once it is predicted to gain under 4 meV more in the first or 8 meV in the second, and that gain is counted. One that runs out of steps may have up to 50 meV left. The size correction (after Kumagai and Oba) uses a static permittivity of 26.", "This Li has no valence electron left to give once the defect's charge is −1, so at +1 the further holes are on the host's atoms. Only the nearest neighbours are listed, so longer bonds may be left out.", "In such a compound of Nb, HSE06's gap may be too wide as well as too narrow, and the levels' depths err with it.", "The remaining notes are on the crystal's structure and ground state.", "In a wide-gap oxide of Ti, V, Nb, Ta, Mo or W, the gap in r²SCAN is typically 0 to 15% below the measured edge of absorption, by our tests."], "caution": "Some of these results are doubtful; see the notes after them.", "values": {"host_band_gap_eV": 4.51, "stable_charges": null, "transition_levels": [{"charges": "+1/-1", "above_valence_band_eV": null, "below_conduction_band_eV": null}]}, "structure": {"cell": {"a": 7.788}, "sites": [["Sr", "8c", 0.25, 0.25, 0.25], ["Al", "4a", 0, 0, 0], ["Nb", "4b", 0.5, 0.5, 0.5], ["O", "24e", 0.2455, 0, 0]], "relaxed_in": "r²SCAN", "starting_structure": "a calculated one from the Materials Cloud three-dimensional crystals database, as copied in the data set Massive Atomic Diversity"}, "ground_state": {"method": "r²SCAN", "program": "our DFT code", "energy_above_hull_meV_per_atom": 0, "magnetic_order": "none"}, "notes_on_the_results": {"notes": ["VASP then ran HSE06 on three of the defect's structures and on the perfect cell, with the atoms held. Those are the states that were stable in r²SCAN or might become so, and the hybrid hasn't tested any other charge. The valence-band top is the perfect cell's highest level, moved by r²SCAN's step from its k-point to the true top, and the gap of 4.5 eV is HSE06's by our DFT code.", "As the Fermi level rises through the gap, the defect's charge seems to go from +1 to −1. (+1/−1) isn't settled: at a charge of 0, the study in r²SCAN, with self-interaction taken out, traps its hole, and the hybrid binds it less than that study does, and by under 0.6 eV if at all, on a structure from that study. Whatever that state's energy, the charges +1 and −1 cross 0.32 eV above the valence-band top and 4.19 eV below the conduction-band bottom, so the acceptor level is at least that deep. The charge of +1 may not be stable at all, since the state at a charge of 0 may lie lower.", "Counting from the valence-band top, the study from r²SCAN's energies, in the same gap, has (+1/0) unsettled at 0.15 eV; (0/−1) at 0.43 eV. That study's energy at a charge of 0 isn't plain r²SCAN's, whose self-interaction tends to spread a carrier. The trapped hole's energy is taken from its orbital, as calculated in the same structure without that carrier.", "At a charge of −1, it has 7 O at 2.19 to 2.95 Å, where Sr had 12 O at 2.75 Å (of which 5 O are now 2.97 to 3.48 Å away), and lies 0.9 Å off the site. At a charge of +1, it has 7 O at 2.10 to 2.95 Å, where Sr had 12 O at 2.75 Å (of which 5 O are now 2.96 to 3.43 Å away), and lies 0.7 Å off the site, and one O atom has moved 1.1 Å towards the defect's site, and two O have formed a bond of 1.54 Å.", "At a charge of +1, HSE06 leaves a force of 1.2 eV/Å, net of any in the perfect cell, on an atom, so that state might gain up to some tenths of an eV by relaxing. With self-interaction taken out, the study in r²SCAN traps a hole 0.43 eV from the valence-band top, at a charge of 0. Methods can differ by half an eV or more on such a carrier, even on one structure.", "These further numbers aren't settled. A state at a charge of 0 isn't counted, since a carrier is bound less than in r²SCAN with its self-interaction taken out. If it is counted, then by HSE06's own states, at +1, 0 and −1, the metastable (0/−1) lies 0.18 eV above the valence-band top."]}, "run_times": {"this_property": ["Our DFT code, r²SCAN single point (10 atoms, 4×4×4 k-mesh): 4 s on 4 vCPUs (Intel Xeon 6975P-C).", "Our DFT code, HSE06 single point (10 atoms, 4×4×4 k-mesh): 8 s on 16 vCPUs (Intel Xeon).", "Our DFT code, r²SCAN single point with band energies (10 atoms, 6×6×6 k-mesh, bands at 4 k-points): 6 s on 4 vCPUs (Intel Xeon 6975P-C).", "Our DFT code, r²SCAN DFPT Γ-point phonons, permittivity and Born charges with their ground state (10 atoms, 4×4×4 k-mesh, further k-points of its own for the field's response): 24 s on 4 vCPUs (AMD EPYC).", "pydefect, finite-size charge corrections, 21 runs: 2 to 4 s each on 4 vCPUs (AMD EPYC), summing to 56 s.", "Its runs, timed or not, include those on the perfect crystal, and the semilocal search for the defect's structures."]}}